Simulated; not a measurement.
{"formula": "RhSe2", "space_group": "Pa-3", "property": "relaxed structure and ground state", "method": {"name": "B3LYP", "program": "dft", "in_general": "The crystal is relaxed with density functional theory in a plane-wave PAW code, using B3LYP, a hybrid functional that was fitted to molecules, with a fifth of exact exchange, with spin. DFT starts from a learned potential's guess (PET-MAD or PET-OMat) where that lies near the starting structure, and from the starting structure too where the guess goes far. A few collinear magnetic orders are tried wherever a moment survives, and the relaxation keeps the starting symmetry unless such an order lowers it. All this is at 0 K, for perfectly ordered crystals, without zero-point energy, spin–orbit coupling, a Hubbard U or long-range dispersion forces. Here r²SCAN relaxes each crystal first and searches its magnetic orders. B3LYP then relaxes it again on a coarser k-mesh, and its energy is corrected to the usual mesh by the change that r²SCAN shows between the two. In HSE06, where we tested it, that leaves an error of about 2 meV per atom in an insulator, and up to 20 in a metal. Where both functionals give a crystal no moments and a gap of over 0.15 eV, and r²SCAN shows that the coarser mesh displaces its structure, that is corrected in the same way."}, "notes": ["B3LYP began from r²SCAN's result, and ran on a coarser k-mesh. Its energy is corrected to the usual mesh by the change that r²SCAN shows between the two, which in a metal leaves it uncertain by 5 to 20 meV per atom."], "values": {"volume_Å3_per_atom": 19.39, "density_g_per_cm3": 7.45, "formation_energy_eV_per_atom": -0.4, "band_gap_eV": 0.0, "magnetic_order": "ferromagnetic", "net_spin_moment_μB_per_formula_unit": 0.67, "largest_atomic_spin_moment_μB": 0.49}, "structure": {"cell": {"a": 6.15}, "sites": [["Rh", "4a", 0, 0, 0], ["Se", "8c", 0.3813, 0.3813, 0.3813]], "relaxed_in": "B3LYP", "starting_structure": "a calculated one from the Materials Project", "before_relaxation": {"space_group": "Pa-3", "cell": {"a": 6.05}, "sites": [["Rh", "4a", 0, 0, 0], ["Se", "8c", 0.3773, 0.3773, 0.3773]]}}, "notes_on_the_results": {"notes": ["Relaxed RhSe₂: space group Pa-3, 12 atoms in the primitive cell, 19.39 Å³ per atom, 7.45 g/cm³", "Neighbours: Rh has 6 Se at 2.56 Å [RhSe₆ octahedron, angles 85 to 95°]. Se has 1 Se at 2.53 Å and 3 Rh at 2.56 Å.", "Formation energy: −0.400 eV per atom, from fcc Rh (space group Fm-3m) and trigonal Se (space group P3_121).", "Magnetism: ferromagnetic, with a net moment of 0.67 μB per formula unit (μ₀M = 0.134 T). The moments within atomic spheres, whose radii are about 0.4 of each atom's shortest bond and so grow with it, are Rh 0.49, Se 0.05 μB. r²SCAN gives smaller moments or none. These came from a start with parallel high spins in B3LYP, which ended 3 meV per atom below its run from r²SCAN's state, before any atom moved. Opposed spins of that size weren't tried, so they may lie lower.", "r²SCAN had relaxed the crystal to 18.45 Å³ per atom.", "Band gap (B3LYP): none, so it is a metal."]}, "run_times": {"this_calculation": ["r²SCAN single point, 10 runs (12 atoms): from 5 s (128 k-points, light settings) to 15 s (128 k-points, spin-polarised, light settings) on 4 vCPUs (AMD EPYC), summing to 94 s.", "r²SCAN single point, 6 runs (spin-polarised): from 7 s (12 atoms, 128 k-points, light settings) to 20 s (24 atoms, 64 k-points, light settings) on 16 vCPUs, summing to 69 s.", "r²SCAN relaxation (12 atoms, 250 k-points, 4 steps): 7 s on 16 vCPUs (Intel Xeon).", "r²SCAN+U single point, 15 runs (12 atoms): from 5 s (3×3×3 k-mesh, spin-polarised, light settings) to 17 s (54 k-points, spin-polarised) on 4 vCPUs (AMD EPYC), summing to 2.7 min.", "r²SCAN+U single point, 7 runs (spin-polarised): from 8 s (12 atoms, 432 k-points) to 3.6 min (24 atoms, 216 k-points) on 16 vCPUs, summing to 7.2 min.", "r²SCAN+U search for the lowest filling of the orbitals, 2 runs (12 atoms, 3×3×3 k-mesh, spin-polarised, light settings): 6 to 14 s each on 4 vCPUs (AMD EPYC).", "r²SCAN+U single point (24 atoms, 196 k-points, spin-polarised): 2.9 min on 32 vCPUs (AMD EPYC).", "B3LYP single point, 4 runs (12 atoms, 54 k-points): from 39 s to 2.0 min (spin-polarised) on 16 vCPUs (AMD EPYC), summing to 4.8 min.", "PBEsol+U single point (12 atoms, 3×3×3 k-mesh, spin-polarised): 7 s on 4 vCPUs (AMD EPYC).", "B3LYP relaxation, 2 runs (12 atoms, 54 k-points): 2.9 min (6 steps) and 11 min (spin-polarised, 5 steps) on 16 vCPUs.", "Together these used 9.0 vCPU-hours."]}}